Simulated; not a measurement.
{"formula": "SrLa2Al2O7", "space_group": "I4/mmm", "property": "point defect", "of": {"defect": "Y on Sr's site"}, "method": {"name": "HSE06 supercell at one k-point, with the atoms held where r²SCAN left them after a search in PBEsol, and corrected for its size", "program": "VASP 6.6.1, with our DFT code for the band gap and the permittivities, and pydefect 0.10.1 for the correction"}, "notes": ["Charges from +1 to −1 were calculated, in a supercell of 108 atoms whose images lie 11.3 Å apart. There, at one mean-value k-point, away from Γ, VASP relaxed eleven defect structures with PBEsol, and then, with r²SCAN, the best at each charge that the defect held. A relaxation stops, often at its first step in the second functional, once it is predicted to gain under 4 meV more in the first or 8 meV in the second, and that gain is counted. One that runs out of steps may have up to 50 meV left. The size correction (after Kumagai and Oba) uses a static permittivity of 20 to 26 by axis.", "Only the nearest neighbours are listed, so longer bonds may be left out.", "The remaining notes are on the crystal's structure and ground state.", "The gap in r²SCAN is typically 20 to 30% too narrow, by our tests."], "caution": "Some of these results are doubtful; see the notes after them.", "values": {"host_band_gap_eV": 4.38, "stable_charges": [1, 0], "further_charges_may_be_stable": true, "transition_levels": [{"charges": "+1/0", "above_valence_band_eV": 4.35, "below_conduction_band_eV": 0.02, "kind": "shallow donor"}]}, "structure": {"cell": {"a": 3.751, "c": 20.582}, "sites": [["Sr", "2a", 0, 0, 0], ["La", "4e", 0, 0, 0.1801], ["Al", "4e", 0, 0, 0.4107], ["O", "2b", 0, 0, 0.5], ["O", "4e", 0, 0, 0.2992], ["O", "8g", 0, 0.5, 0.099]], "relaxed_in": "r²SCAN", "starting_structure": "a calculated one from the Materials Project"}, "ground_state": {"method": "r²SCAN", "program": "our DFT code", "energy_above_hull_meV_per_atom": 8, "magnetic_order": "none"}, "notes_on_the_results": {"notes": ["VASP then ran HSE06 on two of the defect's structures and on the perfect cell, with the atoms held. Those are the states that were stable in r²SCAN or might become so, and the hybrid hasn't tested any other charge. The valence-band top is the perfect cell's highest level, moved by r²SCAN's step from its k-point to the true top, and the gap of 4.4 eV is HSE06's by our DFT code.", "As the Fermi level rises through the gap, the defect's charge goes from +1 to 0. (+1/0) is shallow: no deeper state of its electron was found, and a hydrogen-like model with a calculated band mass of 0.82 free-electron masses binds it by roughly 0.023 eV. No negative state was found to be stable in the gap.", "Counting from the valence-band top, the study from r²SCAN's energies, in the same gap, has (+1/0) shallow, about 0.023 eV from the conduction-band bottom by a hydrogen-like model.", "At a charge of +1, it has 12 O at 2.49 to 2.96 Å and 8 Al at 3.12 to 3.34 Å, where Sr had 12 O at 2.65 to 2.77 Å and 8 Al at 3.23 Å.", "In HSE06 some of the charge is in a band at a charge of 0, so that state is left out.", "Much of the conduction-band bottom lies on La, whose 4f levels r²SCAN misplaces, so the defect's levels are less sure than usual. At a charge of −1 the extra electrons spread widely from each of the search's usual starting structures that settled in PBEsol, whose conduction band lies too low. So four distorted starting structures were relaxed again at a k-point where that band lies 0.47 eV higher. None gave a settled structure with those electrons localised in the gap. A DX centre isn't ruled out.", "These further numbers aren't settled. A state at a charge of 0 isn't counted, since some of the charge is in a band. If it is counted, then by HSE06's own states, at +1 and 0, (+1/0) lies 0.04 eV inside the conduction band. The energy of so spread an electron depends on the cell. At its one k-point, the perfect crystal's lowest empty level lies 0.28 eV above the conduction-band bottom, and the electron gains up to 0.10 eV by exchange with itself.", "A shallow level's depth isn't the hybrid's own, since the model takes its mass and permittivity from the study in r²SCAN. HSE06 often makes so wide a gap too narrow, by a few tenths of an eV or, in the widest, by over 2 eV, so levels may lie further from one edge or both than is given, and one just inside the true gap may be missed."], "on_the_method": {"known_error": "Twenty donors' levels were 0.13 eV from measured ones on average, but the eight deeper than 0.1 eV were 0.3 off and the worst 1.2."}}, "run_times": {"this_property": ["Our DFT code, r²SCAN single point (12 atoms, 72 k-points): 7 s on 4 vCPUs (Intel Xeon Platinum 8488C).", "Our DFT code, HSE06 single point with band energies (12 atoms, 49 k-points, bands at 4 k-points): 49 s on 16 vCPUs (AMD EPYC).", "Our DFT code, r²SCAN single point with band energies (12 atoms, 144 k-points, bands at 4 k-points): 8 s on 4 vCPUs (Intel Xeon).", "Our DFT code, r²SCAN DFPT Γ-point phonons, permittivity and Born charges with their ground state (12 atoms, 72 k-points, further k-points of its own for the field's response): 82 s on 4 vCPUs (Intel Xeon Platinum 8124M).", "pydefect, finite-size charge corrections, 10 runs: 3 to 4 s each on 4 vCPUs, summing to 31 s.", "Its runs, timed or not, include those on the perfect crystal, and the semilocal search for the defect's structures."]}}